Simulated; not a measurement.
{"formula": "Ca5Mn8O13", "space_group": "R3m", "property": "relaxed structure and formation energy", "method": {"name": "r²SCAN+U (U = 1.7 eV on Mn)", "program": "dft", "known_error": "On oxides and halides with a U in our tests, it missed measured formation enthalpies by 0.03 eV per atom and volumes by 1% on average. Its competing phases and elements may have used any of our builds. Put on one zero, their energies agreed within 0.13 meV per atom in nine of ten, but about one magnetic run in fifty ended in another state."}, "notes": ["A learned potential took the relaxation's first steps, and DFT finished it. No distortion of lower symmetry was looked for, except any that an order of spins or orbitals brings, so the crystal may be unstable against one.", "The hull is built from a list of measured and predicted phases of these elements, in the same method. Most of those were relaxed by a learned potential and then loosely by DFT, which in a few left the potential's cell as it was.", "The energies of the metals with a U, and of O₂, F₂ and Cl₂, each have a shift that is fitted to measured formation enthalpies.", "A label such as Ca1 counts that element's sites, in the structure's order.", "The formation energy is relative to fcc Ca, Mn's fitted energy and O₂'s fitted energy.", "In our tests on oxides of divalent Mn or Ni, the gap in r²SCAN with a U was mostly too narrow, by up to 1.8 eV.", "r²SCAN+U can choose the wrong magnetic order, or give one to a crystal that really has none."], "caution": "Some of these results are doubtful; see the notes after them.", "values": {"formation_energy_eV_per_atom": -2.454, "energy_above_hull_meV_per_atom": 24, "band_gap_eV": 2.3, "gap_is_direct": true, "least_direct_gap_eV": 2.3, "density_g_per_cm3": 4.53, "volume_Å3_per_atom": 11.96, "magnetic_order": "ferrimagnetic", "kind_of_order_is_decided_in_this_method": false, "net_moment_μB_per_formula_unit": 0.0, "dimensions_of_bonding": 3, "is_polar": true, "nearest_neighbours_Å": {"Mn–O": 2.25, "Ca–O": 2.34}, "neighbours": {"Ca1, Ca2, Ca3, Ca4 and Ca5": "6 O at 2.34 to 2.35 Å [CaO₆ octahedron]", "Mn1, Mn2, Mn3, Mn4, Mn5, Mn6, Mn7 and Mn8": "6 O at 2.25 to 2.26 Å [MnO₆ octahedron]", "O1, O4, O8, O12 and O13": "6 Mn at 2.25 Å", "O2, O3, O5, O6, O9 and O10": "3 Mn at 2.26 Å and 3 Ca at 2.34 Å", "O7 and O11": "6 Ca at 2.35 Å"}, "shortest_distances_of_other_pairs_Å": {"Mn–Mn": 3.1, "Ca–Mn": 3.25, "Ca–Ca": 3.26}, "lowest_mixture_of_other_formulas": [{"formula": "MnO", "space_group": "Fm-3m", "share_of_atoms": 0.615, "formation_energy_eV_per_atom": -1.97, "structure_is_from": "the Materials Project"}, {"formula": "CaO", "space_group": "Fm-3m", "share_of_atoms": 0.385, "formation_energy_eV_per_atom": -3.293, "structure_is_from": "the Materials Project"}], "energy_above_that_mixture_meV_per_atom": 24}, "structure": {"cell": {"a": 3.256, "c": 101.618}, "sites": [["Ca", "3a", 0, 0, 0], ["Ca", "3a", 0, 0, 0.0764], ["Ca", "3a", 0, 0, 0.1564], ["Ca", "3a", 0, 0, 0.4618], ["Ca", "3a", 0, 0, 0.8509], ["Mn", "3a", 0, 0, 0.2345], ["Mn", "3a", 0, 0, 0.3073], ["Mn", "3a", 0, 0, 0.3836], ["Mn", "3a", 0, 0, 0.5436], ["Mn", "3a", 0, 0, 0.6164], ["Mn", "3a", 0, 0, 0.6927], ["Mn", "3a", 0, 0, 0.7691], ["Mn", "3a", 0, 0, 0.9254], ["O", "3a", 0, 0, 0.0382], ["O", "3a", 0, 0, 0.1148], ["O", "3a", 0, 0, 0.1979], ["O", "3a", 0, 0, 0.2709], ["O", "3a", 0, 0, 0.347], ["O", "3a", 0, 0, 0.4234], ["O", "3a", 0, 0, 0.5036], ["O", "3a", 0, 0, 0.58], ["O", "3a", 0, 0, 0.653], ["O", "3a", 0, 0, 0.7293], ["O", "3a", 0, 0, 0.8091], ["O", "3a", 0, 0, 0.8891], ["O", "3a", 0, 0, 0.9618]], "relaxed_in": "r²SCAN+U (U = 1.7 eV on Mn)", "before_relaxation": {"source": "a calculated one from the Materials Project", "space_group": "R3m", "cell": {"a": 3.291, "c": 103.499}, "sites": [["Ca", "3a", 0, 0, 0], ["Ca", "3a", 0, 0, 0.0763], ["Ca", "3a", 0, 0, 0.1548], ["Ca", "3a", 0, 0, 0.4608], ["Ca", "3a", 0, 0, 0.849], ["Mn", "3a", 0, 0, 0.2326], ["Mn", "3a", 0, 0, 0.3071], ["Mn", "3a", 0, 0, 0.3839], ["Mn", "3a", 0, 0, 0.5414], ["Mn", "3a", 0, 0, 0.6155], ["Mn", "3a", 0, 0, 0.6927], ["Mn", "3a", 0, 0, 0.7685], ["Mn", "3a", 0, 0, 0.924], ["O", "3a", 0, 0, 0.0384], ["O", "3a", 0, 0, 0.114], ["O", "3a", 0, 0, 0.1958], ["O", "3a", 0, 0, 0.2697], ["O", "3a", 0, 0, 0.347], ["O", "3a", 0, 0, 0.4231], ["O", "3a", 0, 0, 0.5019], ["O", "3a", 0, 0, 0.5782], ["O", "3a", 0, 0, 0.6529], ["O", "3a", 0, 0, 0.7295], ["O", "3a", 0, 0, 0.8078], ["O", "3a", 0, 0, 0.887], ["O", "3a", 0, 0, 0.9613]]}}, "notes_on_the_results": {"notes": ["Through their 6 O, Ca1 and Ca2 each share edges with 6 Ca and 6 Mn, and corners with 6 Mn. Through its 6 O, Ca3 shares edges with 12 Ca, and corners with 6 Ca (Ca–O–Ca 180°). Through their 6 O, Ca4 and Ca5 each share edges with 9 Ca and 3 Mn, and corners with 3 Ca (Ca–O–Ca 180°) and 3 Mn. Through its 6 O, each Mn shares edges with 0 to 6 Ca and 6 to 12 Mn, and corners with 0 to 6 Ca and 0 to 6 Mn (Mn–O–Mn 180°).", "No other structure of this formula was found to lie lower.", "The magnetic order is undecided, since the lowest states are too close to rank with confidence. Its opposed Mn moments are equal, as in an antiferromagnet, and it counts as ferrimagnetic only because no symmetry relates their sites.", "Occupations of the d shells' natural orbitals, out of 1 for each spin, with U = 1.7 eV on Mn: Mn1, majority 1.00 × 2, 0.99 × 3 and minority 0.10 × 2, 0.03 × 3; Mn2, majority 1.00 × 3, 0.99 × 2 and minority 0.09 × 2, 0.03 × 3; Mn3, majority 1.00 × 3, 0.99 × 2 and minority 0.10 × 2, 0.03 × 3; Mn4, majority 1.00 × 3, 0.99 × 2 and minority 0.09 × 2, 0.03 × 3. Other sites are left out.", "The band gap is direct, at Γ. Both edges of the gap belong to the spin of the negative moments."]}, "run_times": {"relaxation_and_ground_state": ["The learned potential PET-OMat, first guess at the structure, which DFT may not use (26 atoms): 7 s on 4 vCPUs (Intel Xeon).", "r²SCAN+U single point (26 atoms, 49 k-points, spin-polarised): 57 s on 4 vCPUs (AMD EPYC).", "r²SCAN+U single point, 60 runs (spin-polarised): from 11 s (26 atoms, 100 k-points, light settings) to 1.8 min (52 atoms, 169 k-points) on 16 vCPUs, summing to 31 min.", "r²SCAN+U relaxation, 4 runs (spin-polarised): from 22 s (26 atoms, 49 k-points, 5 steps) to 1.7 min (52 atoms, 49 k-points, 5 steps) on 16 vCPUs (AMD EPYC), summing to 3.7 min.", "r²SCAN+U single point with band energies, 2 runs (26 atoms, 338 k-points, spin-polarised): 54 s (bands at 6 k-points) and 60 s (bands at 29 k-points) on 16 vCPUs (AMD EPYC).", "Together these used 9.7 vCPU-hours."]}}